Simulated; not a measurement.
{"formula": "Co4CuGa11", "space_group": "P2/m", "property": "Bader charges", "method": {"name": "r²SCAN, with Bader's analysis of the density", "program": "our DFT code", "known_error": "In our tests on over 100 crystals, our DFT code's and VASP's mean charges of an element differed by 0.01 e in the median, and by about 0.3 e at most, in perchlorates, where our DFT code's match a calculation with all the electrons."}, "notes": ["Sites are numbered by element in the order of the structure's list, and are given only where an element's atoms differ by 0.05 e or more.", "A Bader charge is not an oxidation state: in a salt it's usually smaller, and in an alloy it also counts how the atoms share the space.", "Our own script averages the atoms' charges, and gives any maximum of the density on a bond between two like atoms of a non-metal or metalloid to those atoms.", "Electrons between the atoms, as in an electride, count as an atom's unless the density has a maximum there.", "The remaining notes are on the crystal's structure and ground state.", "r²SCAN puts the magnetic metals Cr, Fe and Co too low in energy beside many of their compounds, so one that has been made can seem unstable, most of all where that element is among its competing phases."], "caution": "The crystal's structure or ground state is in some doubt; see the notes after the results.", "structure": {"cell": {"a": 6.174, "b": 6.28, "c": 6.24, "beta": 90.72}, "sites": [["Co", "2m", 0.1623, 0, 0.6399], ["Co", "2n", 0.3472, 0.5, 0.1555], ["Cu", "1a", 0, 0, 0], ["Ga", "1b", 0, 0.5, 0], ["Ga", "1g", 0.5, 0, 0.5], ["Ga", "1h", 0.5, 0.5, 0.5], ["Ga", "4o", 0.146, 0.2304, 0.3271], ["Ga", "4o", 0.3381, 0.2525, 0.853]], "relaxed_in": "r²SCAN", "starting_structure": "a guess, made by putting other elements into another crystal's structure, and relaxing or resizing it with learned potentials"}, "values": {"mean_charges_e": {"Co": -0.59, "Cu": -0.12, "Ga": 0.23}, "charges_of_unlike_sites_e": {"Ga1": 0.18, "Ga2": 0.23, "Ga3": 0.22, "Ga4": 0.24, "Ga5": 0.22}, "mean_basin_volumes_Å3": {"Co": 13.1, "Cu": 14.1, "Ga": 16.0}}, "ground_state": {"method": "r²SCAN", "program": "our DFT code", "energy_above_hull_meV_per_atom": 13, "magnetic_order": "ferromagnetic"}, "notes_on_the_results": {"notes": ["The remaining notes are on the crystal's structure and ground state.", "DFT often gives a metal weak moments that the real one lacks, so this one's may not be real."]}, "run_times": {"this_property": ["Our DFT code, r²SCAN single point with Bader charges (16 atoms, 384 k-points, spin-polarised): 2.2 min on 16 vCPUs (AMD EPYC)."]}}